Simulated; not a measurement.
{"formula": "Ba2CaTe3", "space_group": "P-3m1", "property": "point defect", "of": {"defect": "Ca vacancy"}, "method": {"name": "r²SCAN+rVV10 supercell at one k-point, searched from several starting structures in PBEsol, corrected for its size, and set against HSE06's band edges", "program": "VASP 6.6.1, with our DFT code for the band edges and the permittivity, and pydefect 0.10.1 for the correction", "known_error": "This sort of defect wasn't checked systematically, but donors' levels deeper than 0.1 eV were 0.4 eV from measured ones on average, and anion vacancies' 0.6 eV, and localised holes were up to 0.8 eV too deep; formation energies were 0.5 eV off for Schottky and Frenkel pairs, nearly all in halides, and a like calculation of neutral oxygen vacancies was 0.8 eV off."}, "notes": ["Charges from +4 to −2 were calculated, in a supercell of 48 atoms whose images lie 9.6 Å apart. There, at one mean-value k-point, away from Γ, VASP relaxed 39 defect structures with PBEsol, and then, with r²SCAN+rVV10, the best at each charge that the defect held. A relaxation stops, often at its first step in the second functional, once it is predicted to gain under 4 meV more in the first or 8 meV in the second, and that gain is counted. One that runs out of steps may have up to 50 meV left. The size correction (after Kumagai and Oba) uses a static permittivity of 11.4 to 11.5 by axis.", "At a charge of 0 or above, the vacancy's holes can bond the anions around it in many ways. So further starting structures brought those anions together, or moved one towards the empty site. The most promising new structures, if any, were also relaxed in r²SCAN+rVV10, and count where it finds them clearly lower. A still lower one isn't ruled out.", "The remaining notes are on the crystal's structure and ground state.", "The gap in r²SCAN+rVV10 is typically 20 to 30% too narrow, by our tests.", "With spin–orbit coupling a gap in r²SCAN+rVV10 is usually too narrow, so it needn't be nearer the real one than the gap without."], "caution": "Some of these results are doubtful; see the notes after them.", "structure": {"cell": {"a": 4.797, "c": 11.804}, "sites": [["Ba", "2d", "1/3", "2/3", 0.3227], ["Ca", "1a", 0, 0, 0], ["Te", "1b", 0, 0, 0.5], ["Te", "2d", "1/3", "2/3", 0.8551]], "relaxed_in": "r²SCAN+rVV10", "starting_structure": "a calculated one from the Open Quantum Materials Database"}, "values": {"host_band_gap_eV": 2.18, "stable_charges": [2, -1, -2], "transition_levels": [{"charges": "+2/-1", "above_valence_band_eV": 0.46, "below_conduction_band_eV": 1.72}, {"charges": "-1/-2", "above_valence_band_eV": 0.81, "below_conduction_band_eV": 1.37, "kind": "hole localised at the defect"}], "formation_energy_with_fermi_level_at_valence_band_top_eV": {"+2": 1.39, "+1": 2.26, "0": 2.48, "-1": 2.76, "-2": 3.56}, "formation_energy_with_fermi_level_in_mid_gap_eV": 1.38, "growth_for_these_energies": {"favours_the_defect": "most", "chemical_potentials_from_elements_at_0_K_eV": {"Ca": -3.78}, "in_equilibrium_with": ["the phases into which the crystal would decompose, in its place", "solid BaTe from the Materials Project", "solid CaTe from the Materials Project", "solid BaTe₂ from the Materials Project"]}, "opposite_growth": {"chemical_potentials_from_elements_at_0_K_eV": {"Ca": 0.0}, "in_equilibrium_with": ["the phases into which the crystal would decompose, in its place", "elemental Ca"], "adds_to_formation_energy_eV": 3.78}, "unpaired_electrons": {"+2": 0, "-1": 1, "-2": 0}, "capture_of_a_carrier": {"charge_before": 2, "captures": "electron", "zero_phonon_line_eV": 1.31, "relaxation_energy_eV": 0.68, "mean_phonon_energy_meV": 10, "huang_rhys_factor": 65.9, "classical_barrier_to_nonradiative_capture_eV": 0.14, "emission_peak_if_radiative_eV": 0.63, "emission_width_at_300_K_eV": 0.45}}, "ground_state": {"method": "r²SCAN+rVV10", "program": "our DFT code", "energy_above_hull_meV_per_atom": 24, "magnetic_order": "none"}, "notes_on_the_results": {"notes": ["Aligned by the mean electrostatic potential, HSE06's valence-band top lies 0.25 eV below r²SCAN+rVV10's, and its conduction-band bottom 0.19 eV above r²SCAN+rVV10's, whose gap is 1.73 eV with the supercell's settings. These values leave out spin–orbit coupling, which narrows the ground state's gap by 0.24 eV. Unless it is said below, a deep level stays put while those edges move, so its depth changes by that edge's shift.", "The level (+2/−1) takes more than one electron at once (negative U), and there the charge +1 lies 0.42 eV higher and 0 lies 0.19 eV higher. At the level (−1/−2) the hole is localised on a single Te (one with 3 Ba and 2 Ca neighbours). Its energy is taken from the orbital that it empties, in the distorted cell with that orbital filled, since r²SCAN would spread it out, and moves with the valence-band top from r²SCAN to HSE06.", "At a charge of −2, its 6 nearest Te (at first 3.26 Å away) move about 0.1 Å outwards. At a charge of +2, one Te atom nearby moves 2.8 Å, into the empty site, and then has 4 Te at 3.02 to 3.23 Å. At a charge of −1 the defect has the localised hole. 54% of its orbital is on one Te, with 31% in all on four more Te and 6% on one Ba, up to 4.6 Å away. The first Te's 2 bonds to Ca, of 3.23 Å, lengthen by 0.04 Å, and its 3 bonds to Ba, of 3.39 Å, lengthen by 0.14 Å.", "At a charge of 0 it or the atoms near it can rearrange, but the best such structure that was found misses being stable by 0.19 eV where it comes nearest: its 6 nearest Te (at first 3.26 Å away) move by up to 0.3 Å outwards and 0.6 Å inwards, and two Te have formed a bond of 2.84 Å.", "These energies put the crystal 24 meV per atom above its competing phases of other formulas, which is within the functional's error, so it is taken as level with them, which narrows the chemical potentials' range or fixes them.", "At a charge of +2 the defect can capture an electron from the conduction-band bottom, which frees 1.31 eV. The atoms then move, by 8.9 amu^½ Å in mass-weighted distance, and give 0.68 eV to phonons, so the emission peaks at 0.63 eV. Of that relaxation, 0.07 eV is the correction for the cell's size, mostly for the ions' polarisation beyond it. The motion and its forces are only those within the cell. By the forces that set off that motion, the phonons' mean energy is 10 meV, and so the Huang–Rhys factor is 66. That makes the band 0.20 eV wide at half its height in the cold, and 0.45 eV at 300 K. The two states' parabolas cross 0.14 eV up, which is the classical barrier to capture without light. Any error in HSE06's gap passes into these energies. This capture is at the level (+2/+1), 0.87 eV above the valence-band top and 1.31 eV below the conduction-band bottom. That isn't among the levels above, since the state at a charge of +1 misses being stable by 0.42 eV where it comes nearest. In that state, with one unpaired electron and 55% of the atoms' spin on one Te, one Te atom nearby moves 2.4 Å towards the site, and then has 4 Te at 3.00 to 3.59 Å. Stiff modes rule the phonons' mean energy, so the Huang–Rhys factor is a lower bound. In our tests in GaN, this method's emission peaks were 0.15 to 0.9 eV too low.", "With the Fermi level less than 0.40 eV below the conduction-band bottom its energy is below zero, so it would form until it had pushed the Fermi level back.", "At a charge of +2 it has in effect become Te on Ca's site beside a vacancy of Te. No barrier to that change was calculated, so a plain vacancy may persist, with other levels. Only the nearest neighbours are listed, so longer bonds may be left out."]}, "run_times": {"this_property": ["Our DFT code, r²SCAN single point, 2 runs (6 atoms): 6 s (50 k-points) and 13 s (243 k-points) on 4 vCPUs (AMD EPYC).", "Our DFT code, r²SCAN single point with band energies, 2 runs (6 atoms, 50 k-points): 10 s (bands at 20 k-points) and 15 s (bands at 52 k-points) on 4 vCPUs (AMD EPYC).", "Our DFT code, HSE06 single point with band energies (6 atoms, 50 k-points, bands at 1 k-point): 29 s on 16 vCPUs (AMD EPYC).", "Our DFT code, r²SCAN single point with band energies (6 atoms, 72 k-points, bands at 4 k-points): 6 s on 4 vCPUs (AMD EPYC).", "Our DFT code, r²SCAN DFPT Γ-point phonons, permittivity and Born charges with their ground state (6 atoms, 72 k-points, further k-points of its own for the field's response): 21 s on 16 vCPUs (AMD EPYC).", "pydefect, finite-size charge corrections, 48 runs: 2 to 4 s each on 4 vCPUs, summing to 1.9 min.", "Its runs, timed or not, include those on the perfect crystal, and any on an element, but not those behind its hull of competing phases."]}}